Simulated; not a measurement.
{"formula": "LiRhTeO6", "space_group": "P-31c", "property": "relaxed structure and formation energy", "method": {"name": "r²SCAN", "program": "dft", "known_error": "On oxides and halides in our tests, it missed measured formation enthalpies by 0.07 eV per atom and volumes by 1% on average. Its competing phases and elements may have used any of our builds. Put on one zero, their energies agreed within 0.13 meV per atom in nine of ten, but about one magnetic run in fifty ended in another state."}, "notes": ["A learned potential took the relaxation's first steps, and DFT finished it. No distortion of lower symmetry was looked for, except any that an order of spins or orbitals brings, so the crystal may be unstable against one.", "The hull is built from a list of measured and predicted phases of these elements, in the same method. Most of those were relaxed by a learned potential and then loosely by DFT, which in a few left the potential's cell as it was.", "In our tests the cohesive energies of 22 transition metals missed by 0.4 eV per atom on average, and a compound carries its elements' errors in proportion.", "The formation energy is relative to bcc Li, fcc Rh, trigonal Te and O₂ molecules.", "Our list of phases has no other structure of this formula, so none was compared.", "Without a U, r²SCAN can turn an insulating oxide or halide with moments into a metal.", "The magnetic orders were compared without spin–orbit coupling, which is strong on Rh, and can change which is lowest.", "r²SCAN can give a metal moments that are too large, or that the real one lacks, and can choose the wrong order."], "caution": "Some of these results are doubtful; see the notes after them.", "structure": {"cell": {"a": 5.113, "c": 9.151}, "sites": [["Li", "2b", 0, 0, 0], ["Rh", "2c", "1/3", "2/3", 0.25], ["Te", "2d", "2/3", "1/3", 0.25], ["O", "12i", 0.0022, 0.3591, 0.6356]], "relaxed_in": "r²SCAN", "before_relaxation": {"source": "a calculated one from the Alexandria database", "space_group": "P-31c", "cell": {"a": 5.191, "c": 9.377}, "sites": [["Li", "2b", 0, 0, 0], ["Rh", "2c", "1/3", "2/3", 0.25], ["Te", "2d", "2/3", "1/3", 0.25], ["O", "12i", 0.0024, 0.3596, 0.6363]]}}, "values": {"formation_energy_eV_per_atom": -1.081, "energy_above_hull_meV_per_atom": 99, "cohesive_energy_eV_per_atom": 4.01, "band_gap_eV": 0.0, "states_at_fermi_level_per_eV_per_atom": 0.14, "unenhanced_sommerfeld_coefficient_mJ_per_K2_per_mol_of_atoms": 0.34, "density_g_per_cm3": 5.35, "volume_Å3_per_atom": 11.51, "magnetic_order": "antiferromagnetic", "kind_of_order_is_decided_in_this_method": false, "net_moment_μB_per_formula_unit": 0.0, "formation_energy_with_spin_orbit_eV_per_atom": -1.075, "band_gap_with_spin_orbit_eV": 0.0, "states_at_fermi_level_with_spin_orbit_per_eV_per_atom": null, "dimensions_of_bonding": 3, "is_polar": false, "nearest_neighbours_Å": {"Te–O": 1.94, "Rh–O": 1.96, "Li–O": 2.21}, "neighbours": {"Li": "6 O at 2.21 Å [LiO₆ octahedron]", "Rh": "6 O at 1.96 Å [RhO₆ octahedron, angles 81 to 94°]", "Te": "6 O at 1.94 Å [TeO₆ octahedron, angles 82 to 94°]", "O": "1 Te at 1.94 Å, 1 Rh at 1.96 Å (Te–O–Rh 98°) and 1 Li at 2.21 Å"}, "shortest_distances_of_other_pairs_Å": {"Li–Rh": 3.73}, "lowest_mixture_of_other_formulas": [{"formula": "Li2TeO4", "space_group": "P4_122", "share_of_atoms": 0.389, "formation_energy_eV_per_atom": -1.68, "structure_is_from": "the Materials Project"}, {"formula": "RhO2", "space_group": "P4_2/mnm", "share_of_atoms": 0.333, "formation_energy_eV_per_atom": -0.956, "structure_is_from": "the Materials Project"}, {"formula": "TeO3", "space_group": "R-3c", "share_of_atoms": 0.222, "formation_energy_eV_per_atom": -0.932, "structure_is_from": "the Materials Project"}, {"formula": "O2", "space_group": "C2/m", "share_of_atoms": 0.056, "formation_energy_eV_per_atom": -0.028, "structure_is_from": "the Materials Project"}], "energy_above_that_mixture_meV_per_atom": 99}, "notes_on_the_results": {"notes": ["The values with spin–orbit coupling rest on a further run, with no atom moved and the spins started along c. All the others leave it out. The states vary steeply with energy near the Fermi level, so their average can be far from the density at that level itself.", "The states at the Fermi level are averaged over about 0.1 eV. Its bands overlap so little that this average may be what gives it most of them, so they and the Sommerfeld coefficient are only rough.", "Through its 6 O, Li shares corners with 6 Rh and 6 Te. Through its 6 O, Rh shares edges with 3 Te, and corners with 6 Li. Through its 6 O, Te shares edges with 3 Rh, and corners with 6 Li.", "The magnetic order is undecided, since the lowest states are too close to rank with confidence.", "The Rh ions lie on a symmetry axis and, by a rough count from the net moment, may have their d level partly filled, and no run started from a Jahn–Teller distortion that alternates from ion to ion. So r²SCAN could have missed a gap that needs such a distortion, or an order of the orbitals or charges.", "Any gap is under 0.05 eV, as the valence and conduction bands touch or nearly do.", "With spin–orbit coupling it has no gap, as the valence and conduction bands overlap by at least 0.02 eV."]}, "run_times": {"relaxation_and_ground_state": ["The learned potential PET-MAD, first guess at the structure, which DFT may not use (18 atoms): 13 s on 4 vCPUs (AMD EPYC).", "r²SCAN single point, 2 runs (18 atoms): 12 s (196 k-points, light settings) and 20 s (48 k-points, spin-polarised) on 4 vCPUs (Intel Xeon).", "r²SCAN single point, 11 runs (spin-polarised): from 8 s (18 atoms, 192 k-points, light settings) to 91 s (36 atoms, 300 k-points) on 16 vCPUs, summing to 5.7 min.", "r²SCAN relaxation, 3 runs (spin-polarised): from 26 s (18 atoms, 320 k-points, 7 steps) to 1.7 min (36 atoms, 90 k-points, 7 steps) on 16 vCPUs (Intel Xeon), summing to 3.3 min.", "r²SCAN single point with band energies, 6 runs (18 atoms, 600 k-points, spin-polarised): from 20 s (bands at 24 k-points) to 90 s (bands at 445 k-points) on 16 vCPUs, summing to 4.5 min.", "r²SCAN single point with density of states (18 atoms, 144 k-points, 1,152-point k-mesh for the density of states, spin-polarised): 55 s on 16 vCPUs (Intel Xeon).", "r²SCAN+SOC single point with density of states (18 atoms, 144 k-points, 1,152-point k-mesh for the density of states): 99 s on 16 vCPUs (Intel Xeon).", "r²SCAN+SOC single point with band energies (18 atoms, 144 k-points, bands at 12 k-points): 66 s on 16 vCPUs (Intel Xeon).", "Together these used 4.6 vCPU-hours."]}}